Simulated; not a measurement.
{"formula": "ScHf2Ru3", "space_group": "P4/mmm", "property": "relaxed structure and formation energy", "method": {"name": "r²SCAN", "program": "dft", "known_error": "On alloys and other crystals with few anions or none in our tests, it missed measured formation enthalpies by 0.05 eV per atom and volumes by 1.5% on average. Its competing phases and elements may have used any of our builds. Put on one zero, their energies agreed within 0.13 meV per atom in nine of ten, but about one magnetic run in fifty ended in another state."}, "notes": ["A learned potential took the relaxation's first steps, and DFT finished it. No distortion of lower symmetry was looked for, except any that an order of spins or orbitals brings, so the crystal may be unstable against one.", "The values with spin–orbit coupling rest on a further run, with no atom moved. All the others leave it out.", "The hull is built from a list of measured and predicted phases of these elements, in the same method. Most of those were relaxed by a learned potential and then loosely by DFT, which in a few left the potential's cell as it was.", "In our tests the cohesive energies of 22 transition metals missed by 0.4 eV per atom on average, and a compound carries its elements' errors in proportion.", "The states at the Fermi level are averaged over about 0.1 eV.", "A label such as Ru1 counts that element's sites, in the structure's order.", "The formation energy is relative to hcp Sc (ferromagnetic in r²SCAN, unlike the real metal; the moments lower that metal by about 40 meV per Sc atom), hcp Hf and hcp Ru."], "caution": "Some of these results are doubtful; see the notes after them.", "values": {"formation_energy_eV_per_atom": -0.813, "energy_above_hull_meV_per_atom": 0, "cohesive_energy_eV_per_atom": 6.75, "band_gap_eV": 0.0, "states_at_fermi_level_per_eV_per_atom": 0.3, "unenhanced_sommerfeld_coefficient_mJ_per_K2_per_mol_of_atoms": 0.71, "density_g_per_cm3": 11.7, "volume_Å3_per_atom": 16.68, "magnetic_order": "none", "formation_energy_with_spin_orbit_eV_per_atom": -0.818, "band_gap_with_spin_orbit_eV": 0.0, "states_at_fermi_level_with_spin_orbit_per_eV_per_atom": 0.31, "dimensions_of_bonding": 3, "is_polar": false, "nearest_neighbours_Å": {"Hf–Ru": 2.75, "Sc–Ru": 2.81}, "neighbours": {"Sc": "8 Ru at 2.81 Å, 2 Hf at 3.19 Å and 4 Sc at 3.22 Å", "Hf": "8 Ru (4 at 2.75 and 4 at 2.80 Å), 1 Sc at 3.19 Å and 5 Hf (4 at 3.22 and 1 at 3.28 Å)", "Ru1": "8 Hf at 2.80 Å and 6 Ru (2 at 3.18 and 4 at 3.22 Å)", "Ru2": "4 Hf at 2.75 Å, 4 Sc at 2.81 Å and 6 Ru (1 at 3.18, 4 at 3.22 and 1 at 3.29 Å)"}, "lowest_mixture_of_other_formulas": [{"formula": "ScHf3Ru4", "space_group": "Pmmm", "share_of_atoms": 0.667, "formation_energy_eV_per_atom": -0.836, "structure_is_from": "Alexandria"}, {"formula": "ScHfRu2", "space_group": "Fm-3m", "share_of_atoms": 0.333, "formation_energy_eV_per_atom": -0.764, "structure_is_from": "the Materials Project"}], "energy_above_that_mixture_meV_per_atom": -1}, "structure": {"cell": {"a": 3.219, "c": 9.657}, "sites": [["Sc", "1a", 0, 0, 0], ["Hf", "2g", 0, 0, 0.3304], ["Ru", "1d", 0.5, 0.5, 0.5], ["Ru", "2h", 0.5, 0.5, 0.1703]], "relaxed_in": "r²SCAN", "before_relaxation": {"source": "a calculated one from the Alexandria database", "space_group": "P4/mmm", "cell": {"a": 3.234, "c": 9.684}, "sites": [["Sc", "1a", 0, 0, 0], ["Hf", "2g", 0, 0, 0.3305], ["Ru", "1d", 0.5, 0.5, 0.5], ["Ru", "2h", 0.5, 0.5, 0.1703]]}}, "notes_on_the_results": {"notes": ["Another structure of this formula, one built by analogy with a form of ScZr₂Ru₃, in space group P-3m1, lies 5 meV per atom below the crystal, which counts as a tie, and has nearly the same volume.", "The relaxed crystal is itself among the listed phases, one from OQMD.", "No lower state came from starting with parallel spins."]}, "run_times": {"relaxation_and_ground_state": ["The learned potential PET-MAD, first guess at the structure, which DFT may not use (6 atoms): 17 s on 4 vCPUs (AMD EPYC).", "r²SCAN single point, 5 runs (6 atoms): from 9 s (100 k-points, spin-polarised) to 14 s (324 k-points, spin-polarised, light settings) on 4 vCPUs (AMD EPYC), summing to 59 s.", "r²SCAN relaxation (6 atoms, 384 k-points, 6 steps): 17 s on 4 vCPUs (AMD EPYC).", "r²SCAN single point with band energies (6 atoms, 432 k-points, bands at 211 k-points): 19 s on 4 vCPUs (AMD EPYC).", "r²SCAN single point with density of states (6 atoms, 243 k-points, 1,944-point k-mesh for the density of states): 12 s on 4 vCPUs (AMD EPYC).", "r²SCAN+SOC single point with density of states (6 atoms, 243 k-points, 1,944-point k-mesh for the density of states): 15 s on 16 vCPUs (AMD EPYC).", "Together these used 12 vCPU-minutes."]}}